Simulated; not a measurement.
{"step": "CHNH* → CNH* + H*", "face": "Al₃Ta(110)", "about": "Part of a network of reactions for the thermal atomic layer deposition of Al3Ta on itself. The slab was cut from the crystal at rev-vdW-DF2's lattice (a = 3.846, c = 8.550 Å), and is 8.1 Å thick, with its lowest 57% of atoms held and Al outermost. In rev-vdW-DF2 it had the lowest surface energy of 23 endings of 9 low-index faces that aren't polar, each in its smallest cell, at chemical potentials midway between those of the film's equilibria with its two neighbouring solids. In rev-vdW-DF2's tests of this slab with Cl, CO and an adatom, a finer k-mesh than the energies' moved an energy of adsorption by up to 0.01 eV (0.7%), a wider cell (where the site was the same) by 0.01 eV (0.6%), and more held layers by 0.04 eV (2.3%), where the percentages are of those energies' mean size.", "method": "Plane-wave PAW DFT in our DFT code. rev-vdW-DF2 made the structures and vibrations, from starts that learned potentials proposed, and r²SCAN+rVV10, optB88-vdW and RPBE are single points on those structures. optB88-vdW is close kin to rev-vdW-DF2, so their agreement shows little, and RPBE has no dispersion, so it binds large fragments too weakly. A star marks what is adsorbed. Each fragment is alone in its cell on a clean face, where a film that grows is crowded and rough. Energies are electronic, with no zero-point energy unless they say so. The slab is Al66Ta18, with its lowest 48 atoms held, in a cell of 1.40 nm² by 25 Å, with a dipole correction. Its k-mesh is 2×2 shifted for structures and 3×3 for energies, which are extrapolated from a Gaussian smearing of 0.2 eV. Each energy had a search for lower electronic states. rev-vdW-DF2's also tested for a magnet, and the other methods have spin only where it found one. Wavenumbers are with the slab held still, so by the reduced mass the stretch of a bond to one of its atoms is too low, by up to about half where that atom is much the lighter. Reactants and products are each at their lowest found, and apart, from runs that aren't among those timed here. Atoms count as bonded within 1.22 times the sum of their covalent radii plus 0.1 Å, and hollows of different stacking aren't told apart.", "search": "The learned potential PET-MAD began 18 scans and 40 guesses with the bonds half made, and refined the lowest, which it also tried at 24 other places. Another learned potential climbed from 32 copies of the lowest tops. DFT tried 3 of the lowest paths, and a lower one may exist. Moves between sites and conformers are taken to be faster than the step. One calculator jumped between all these structures, which is the likely cause of any warning on its trajectory's energy.", "known_errors": ["Against 15 barriers of small molecules on Ru, Rh, Ir and NiAl, derived from measurements (three are those of functionals that match molecular beams, one of them RPBE), the mean absolute error was 0.41 eV (46% of the mean size) in rev-vdW-DF2, 0.50 (55%) in r²SCAN+rVV10, 0.35 (39%) in optB88-vdW and 0.16 (18%) in RPBE. On average rev-vdW-DF2 put the 7 from the gas 0.56 eV (77%) too low, the 5 splittings on the surface 0.29 eV (31%) too low and the 3 recombinations 0.28 eV (22%) too high. In rev-vdW-DF2, 29 differences between them of over 0.2 eV (0.87 on average) were 58% off, and 86% had the right sign. So rev-vdW-DF2 missed our pass mark (0.2 eV and 25%, with differences under 50% off and 85% right in sign). RPBE met it. Trends between faces are barely tested. No measured case had a halogen, a precursor or a large ligand, or was on Mo or a silicide.", "A random 162 steps were searched again on PET-MAD alone, about three times as hard and from another seed. In rev-vdW-DF2 its top was over 0.1 eV lower (about 14% of a typical barrier) in 24, and that much higher in 11. Only 10 of the lower ones were converged saddles that lead to the products, and those were at most 0.5 eV lower.", "As a test of the program alone, VASP made r²SCAN+rVV10 single points on the same structures for 1099 steps of smaller fragments without spin. Its barriers differed from our DFT code's by a mean 0.004 eV (0.6% of their mean size), and by at most 0.03."], "outcome": "The top is a saddle that was converged on DFT's forces, with a negative curvature along its mode. DFT relaxations from its two sides gave the structures before and after it. Those could stop at 0.05 eV/Å, so either may be a shelf and no true minimum.", "top_above_the_reactants_eV": {"rev-vdW-DF2": 1.41, "r²SCAN+rVV10": 1.58, "optB88-vdW": 1.53, "RPBE": 1.72, "range": "0.31 eV, 20% of their mean size (0.17 eV without RPBE)"}, "reaction_energy_eV": {"rev-vdW-DF2": 0.92, "r²SCAN+rVV10": 1.05, "optB88-vdW": 0.97, "RPBE": 1.18, "range": "0.26 eV, 25% of their mean size (0.13 eV without RPBE)", "signs": "agree"}, "rates": {"about": "By transition-state theory, at kT/h over the highest in free energy of the top and the two sides, with no tunnelling, diffusion or count of equivalent paths. Where two fragments meet, a constant is per site, and is to be multiplied by both coverages. The adsorbate's atoms vibrate harmonically on a rigid slab, with imaginary modes and those under 50 cm⁻¹ raised to that, which understates the entropy of what is loosely bound.", "°C": [200, 300, 400], "forward": {"rev-vdW-DF2_zero_point_change_to_the_top_eV": -0.18, "rev-vdW-DF2_prefactor_over_the_top_at_300_°C_per_s": "6.5e+12", "log10_rate_constant_per_s": {"rev-vdW-DF2": [-0.4, 2.0, 3.7], "r²SCAN+rVV10": [-2.2, 0.4, 2.4], "optB88-vdW": [-1.7, 0.9, 2.7], "RPBE": [-3.7, -0.8, 1.3], "range": [3.3, 2.8, 2.4], "range_without_RPBE": [1.8, 1.6, 1.3]}}, "backward": {"rev-vdW-DF2_zero_point_change_to_the_top_eV": 0.0, "rev-vdW-DF2_prefactor_over_the_top_at_300_°C_per_s": "8.6e+12", "log10_rate_constant_per_s": {"rev-vdW-DF2": [7.6, 8.6, 9.3], "r²SCAN+rVV10": [7.2, 8.3, 9.0], "optB88-vdW": [6.9, 8.0, 8.8], "RPBE": [7.1, 8.2, 8.9], "range": [0.7, 0.6, 0.5], "range_without_RPBE": [0.7, 0.6, 0.5]}}}, "in_rev-vdW-DF2": {"apart": {"CHNH*": "C to 1 Al; N to 1 Al", "CNH*": "C to 3 Al and 1 Ta; N to 1 Al", "H*": "H to 2 Al"}, "along_the_path": {"before": {"eV_against_the_top_on_the_structures_mesh": -0.55, "parting_C1–H2_Å": 1.1, "bonded": "C to 3 Al and 1 Ta; N to 2 Al"}, "top": {"eV_against_the_top_on_the_structures_mesh": 0.0, "parting_C1–H2_Å": 1.56, "bonded": "C to 2 Al and 1 Ta; H to 1 Ta; N to 1 Al"}, "after": {"eV_against_the_top_on_the_structures_mesh": -0.35, "parting_C1–H2_Å": 2.61, "bonded": "C to 3 Al and 1 Ta; H to 2 Al and 1 Ta; N to 1 Al"}}, "at_the_top": {"bonds_to_the_slab_Å": {"C1–Al(s)": [2.01, 2.36], "C1–Ta(s)": [2.24], "H2–Ta(s)": [1.81], "N3–Al(s)": [1.93]}, "own_bonds_Å": {"C1–N3": 1.36, "N3–H4": 1.02}, "bader_charge_e": -2.03, "bader_charges_e": {"C1": -0.74, "H2": -0.25, "N3": -1.41, "H4": 0.37}, "work_function_eV": {"clean": 4.01, "with_it": 3.87}, "d_band_centre_of_the_bonded_atoms_when_clean_eV": 0.47, "largest_move_of_a_slab_atom_Å": 0.31, "wavenumbers_cm-1": "832i 144 321 331 386 462 529 610 1196 1223 1736 3383", "structure_Å": "C1 0.00 0.00 0.60; H2 -1.49 0.49 0.53; N3 0.47 1.02 1.36; H4 0.92 0.81 2.25; Ta(s) -1.23 0.28 -1.25; Al(s) 1.52 0.31 -1.18; Al(s) 0.09 -1.98 0.28; Al(s) 0.15 2.55 0.23"}}, "run_times": ["a search for a fragment's poses with the learned potential PET-MAD (88 atoms): 129 s on 16 vCPUs (AMD EPYC).", "a search for a step's saddles with the learned potential PET-MAD (88 atoms): 574 s on 16 vCPUs (AMD EPYC).", "rev-vdW-DF2 search for a saddle and its ends in our DFT code, with the learned potential PET-MAD choosing the steps, 2 runs (88 atoms): 278 to 1,574 s each on 16 vCPUs (AMD EPYC, Intel Xeon).", "rev-vdW-DF2 relaxation of a slab in our DFT code (84 atoms): 35 s on 16 vCPUs (AMD EPYC).", "rev-vdW-DF2 single point on a slab in our DFT code, with a search for lower electronic states, 3 runs (84 to 88 atoms): 18 to 342 s each on 16 vCPUs (AMD EPYC, Intel Xeon).", "r²SCAN+rVV10 single point on a slab in our DFT code, with a search for lower electronic states, 2 runs (84 to 88 atoms): 126 to 373 s each on 16 vCPUs (AMD EPYC, Intel Xeon).", "optB88-vdW single point on a slab in our DFT code, with a search for lower electronic states, 2 runs (84 to 88 atoms): 29 to 241 s each on 16 vCPUs (AMD EPYC, Intel Xeon).", "RPBE single point on a slab in our DFT code, with a search for lower electronic states, 2 runs (84 to 88 atoms): 28 to 119 s each on 16 vCPUs (AMD EPYC, Intel Xeon).", "searches for saddles and their ends with a learned potential, and not DFT (88 atoms): 8 s on one shared H100.", "rev-vdW-DF2 force constants of an adsorbate by finite differences in our DFT code (88 atoms): 1,070 s on 16 vCPUs (Intel Xeon)."]}